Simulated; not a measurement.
{"formula": "AgMg2InSe4", "space_group": "Cm", "property": "point defect", "of": {"defect": "Mg on In's site"}, "method": {"name": "HSE06 supercell at one k-point, with the atoms held where r²SCAN+rVV10 left them after a search in PBEsol, and corrected for its size", "program": "VASP 6.6.1, with our DFT code for the band gap and the permittivities, and pydefect 0.10.1 for the correction", "known_error": "This sort of defect wasn't checked systematically, but donors' levels deeper than 0.1 eV were 0.3 eV from measured ones on average, and anion vacancies' 0.5 eV; it binds localised holes less deeply than our study in r²SCAN, by up to 2 eV in the widest gaps."}, "notes": ["Charges from +1 to −1 were calculated, in a supercell of 48 atoms whose images lie 10.1 Å apart. There, at one mean-value k-point, away from Γ, VASP relaxed eight defect structures with PBEsol, and then, with r²SCAN+rVV10, the best at each charge that the defect held. A relaxation stops, often at its first step in the second functional, once it is predicted to gain under 4 meV more in the first or 8 meV in the second, and that gain is counted. One that runs out of steps may have up to 50 meV left. The size correction (after Kumagai and Oba) uses a static permittivity of 8.3 to 9.8 by axis.", "Only the nearest neighbours are listed, so longer bonds may be left out.", "The remaining notes are on the crystal's structure and ground state.", "r²SCAN+rVV10 puts Cu's and Ag's filled d levels too high, so such a compound's gap is typically 0.6 to 1.1 eV too narrow, and can close."], "structure": {"cell": {"a": 15.444, "b": 4.238, "c": 7.34, "beta": 117.11}, "sites": [["Ag", "2a", 0, 0, 0], ["Mg", "2a", 0.2277, 0, 0.5757], ["Mg", "2a", 0.7388, 0, 0.0929], ["In", "2a", 0.4761, 0, 0.52], ["Se", "2a", 0.1876, 0, 0.2022], ["Se", "2a", 0.413, 0, 0.7843], ["Se", "2a", 0.6687, 0, 0.6945], ["Se", "2a", 0.9296, 0, 0.2799]], "relaxed_in": "r²SCAN+rVV10", "starting_structure": "a calculated one, made by putting other elements into a structure from the Materials Project or the Crystallography Open Database and relaxing it with the learned potential PET-OMat"}, "values": {"host_band_gap_eV": 1.16, "stable_charges": [0, -1], "further_charges_may_be_stable": true, "transition_levels": [{"charges": "0/-1", "above_valence_band_eV": 0.39, "below_conduction_band_eV": 0.77}]}, "ground_state": {"method": "r²SCAN+rVV10", "program": "our DFT code", "energy_above_hull_meV_per_atom": 36, "magnetic_order": "none"}, "notes_on_the_results": {"notes": ["VASP then ran HSE06 on three of the defect's structures and on the perfect cell, with the atoms held. Those are the states that were stable in r²SCAN or might become so, and the hybrid hasn't tested any other charge. The valence-band top is the perfect cell's highest level, moved by r²SCAN's step from its k-point to the true top, and the gap of 1.2 eV is HSE06's by our DFT code.", "As the Fermi level rises through the gap, the defect's charge goes from 0 to −1. (0/−1) lies 0.39 eV above the valence-band top and 0.77 eV below the conduction-band bottom. No positive state was found to be stable in the gap (but no starting structure put a second hole into the first one's distortion).", "Counting from the valence-band top, the study from r²SCAN+rVV10's energies, in the same gap, has (0/−1) at 0.43 eV. That study's energy at a charge of 0 isn't plain r²SCAN's, whose self-interaction tends to spread a carrier. The trapped hole's energy is taken from its orbital, as calculated in the same structure without that carrier.", "At a charge of −1, it has 4 Se at 2.50 to 2.61 Å, where In had 4 Se at 2.54 to 2.65 Å. At a charge of 0, with one unpaired electron and 81% of the atoms' spin on three Se and two Ag, it has 4 Se at 2.53 to 2.60 Å, where In had 4 Se at 2.54 to 2.65 Å.", "With self-interaction taken out, the study in r²SCAN traps a hole 0.43 eV from the valence-band top, at a charge of 0. Methods can differ by half an eV or more on such a carrier, even on one structure."]}, "run_times": {"this_property": ["Our DFT code, r²SCAN single point, 2 runs (8 atoms): 10 s (48 k-points) and 22 s (200 k-points) on 4 vCPUs (AMD EPYC).", "Our DFT code, r²SCAN single point with band energies (8 atoms, 120 k-points, bands at 146 k-points): 12 s on 16 vCPUs (AMD EPYC).", "Our DFT code, r²SCAN single point with band energies (8 atoms, 120 k-points, bands at 21 k-points): 20 s on 4 vCPUs (AMD EPYC).", "Our DFT code, HSE06 single point with band energies (8 atoms, 80 k-points, bands at 1 k-point): 86 s on 16 vCPUs (AMD EPYC).", "Our DFT code, r²SCAN single point with band energies (8 atoms, 108 k-points, bands at 4 k-points): 17 s on 4 vCPUs (AMD EPYC).", "Our DFT code, r²SCAN DFPT Γ-point phonons, permittivity and Born charges with their ground state (8 atoms, 200 k-points, further k-points of its own for the field's response): 2.0 min on 16 vCPUs (AMD EPYC).", "pydefect, finite-size charge corrections, 12 runs: 2 to 3 s each on 4 vCPUs (AMD EPYC), summing to 28 s.", "Its runs, timed or not, include those on the perfect crystal, and the semilocal search for the defect's structures."]}}